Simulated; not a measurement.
{"formula": "C10H14B2Cl4N2O4Pt", "space_group": "P-1", "property": "orbital make-up of the electronic states", "method": {"name": "r²SCAN+rVV10, with Löwdin's projections of the states", "program": "our DFT code", "known_error": "In our tests on 61 crystals, our DFT code and VASP agreed within 0.05 eV on a centre and 1 point on a share nine times in ten, but another choice of orbitals often changes a share by 10 to 60% of itself, and typically moves a centre by 0.1 eV, or by 0.3 for an early metal's d and 0.7 for a metal's p."}, "notes": ["Our DFT code projects the states on free atoms' orbitals, made orthogonal by Löwdin's method, and our own script averages over energy, so counts and shares are approximate.", "A shell's centre is the mean energy of the middle 80% of its filled states, over all its element's atoms, and its marks are the means around their 10% and 90% points. Its count includes its share of the bonds, so a formally empty shell has one too.", "Energies are from the valence-band top, and states are counted down to −12 eV. A shell may have gaps between its marks, so its centre is a mean and needn't be a level. Weight in a distant band can pull a mark far out, and the centre too.", "The shares of the highest filled and the lowest empty state are means over any states that are degenerate with them. Those within 0.3 eV can differ, since a flatter band nearby can outweigh that state.", "The rest of the states lies in shells that aren't named, such as most elements' outer s, or in no orbital, as between the atoms. Most metals' empty p shells aren't projected on, so their neighbours' counts and shares take in part of that weight.", "These states are calculated without spin–orbit coupling, which would split Pt 5d.", "The remaining notes are on the crystal's structure and ground state.", "In a crystal of molecules, the gap in r²SCAN+rVV10 was typically 35 to 45% narrower than by G₀W₀ in our tests.", "With spin–orbit coupling a gap in r²SCAN+rVV10 is usually too narrow, so it needn't be nearer the real one than the gap without."], "caution": "Some of these results are doubtful; see the notes after them.", "structure": {"cell": {"a": 7.152, "b": 7.74, "c": 8.105, "alpha": 69.99, "beta": 77.37, "gamma": 83.76}, "sites": [["N", "2i", 0.3674, 0.1594, 0.5936], ["H", "2i", 0.0544, 0.6103, 0.1695], ["H", "2i", 0.1641, 0.2973, 0.0417], ["H", "2i", 0.1835, 0.2451, 0.414], ["H", "2i", 0.1924, 0.7133, 0.4464], ["H", "2i", 0.2653, 0.0738, 0.6849], ["H", "2i", 0.4267, 0.4516, 0.1771], ["H", "2i", 0.4473, 0.9194, 0.2282], ["Pt", "1a", 0, 0, 0], ["B", "2i", 0.2046, 0.4832, 0.7966], ["C", "2i", 0.3249, 0.2599, 0.4336], ["C", "2i", 0.3269, 0.7193, 0.4842], ["C", "2i", 0.3613, 0.6147, 0.6539], ["C", "2i", 0.4604, 0.3731, 0.3067], ["C", "2i", 0.4645, 0.8338, 0.3614], ["O", "2i", 0.0393, 0.4745, 0.7434], ["O", "2i", 0.2531, 0.388, 0.9569], ["Cl", "2i", 0.0262, 0.0531, 0.2575], ["Cl", "2i", 0.2799, 0.8209, 0.0069]], "relaxed_in": "r²SCAN+rVV10", "starting_structure": "a measured one from the Crystallography Open Database"}, "values": {"filled_shells": {"N 2p": {"electrons_per_atom": 3.4, "centre_eV": -7.56, "lower_mark_eV": -11.9, "upper_mark_eV": -3.3}, "H 1s": {"electrons_per_atom": 0.6, "centre_eV": -6.99, "lower_mark_eV": -10.6, "upper_mark_eV": -3.8}, "Pt 5d": {"electrons_per_atom": 8.6, "centre_eV": -1.57, "lower_mark_eV": -4.6, "upper_mark_eV": -0.1}, "B 2p": {"electrons_per_atom": 1.3, "centre_eV": -5.39, "lower_mark_eV": -9.0, "upper_mark_eV": -3.2}, "C 2p": {"electrons_per_atom": 2.8, "centre_eV": -5.46, "lower_mark_eV": -10.4, "upper_mark_eV": -2.2}, "O 2p": {"electrons_per_atom": 4.9, "centre_eV": -4.64, "lower_mark_eV": -8.8, "upper_mark_eV": -2.4}, "Cl 3p": {"electrons_per_atom": 5.5, "centre_eV": -2.46, "lower_mark_eV": -4.6, "upper_mark_eV": -0.6}}, "shares_within_0.3_eV_of_the_valence_band_top_percent": {"Pt 5d": 59, "Cl 3p": 39, "C 2p": 1, "the rest": 1}, "shares_within_0.3_eV_of_the_conduction_band_bottom_percent": {"C 2p": 64, "N 2p": 19, "B 2p": 6, "O 2p": 4, "Cl 3p": 2, "Pt 5d": 2, "the rest": 4}, "shares_of_the_highest_filled_state_percent": {"Pt 5d": 58, "Cl 3p": 39, "O 2p": 1, "the rest": 1}, "shares_of_the_lowest_empty_state_percent": {"C 2p": 63, "N 2p": 24, "B 2p": 5, "O 2p": 4, "the rest": 4}}, "ground_state": {"method": "r²SCAN+rVV10", "program": "our DFT code", "energy_above_hull_meV_per_atom": 195, "magnetic_order": "none"}, "notes_on_the_results": {"notes": ["What a shell has below the lowest energy that is counted, as in the 2s bands of N, O and F, is left out, so its count can be short. That limit may run through a band here, so the marks and centres of N 2p, H 1s and C 2p may depend on it.", "The remaining notes are on the crystal's structure and ground state.", "Its volume ends 7% smaller than in the measured structure from which it began. The calculation leaves out thermal and zero-point expansion."]}, "run_times": {"this_property": ["Our DFT code, r²SCAN+rVV10 single point with density of states (37 atoms, 4×4×4 k-mesh, 8×8×8 k-mesh for the density of states): 3.6 min on 16 vCPUs (Intel Xeon)."]}}